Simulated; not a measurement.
{"material": "amorphous Sb₃₉Ge₂₈Se₃₃", "family": "infrared chalcogenide glasses", "design": {"base": "Sb", "second": "Ge", "second_percent": 28, "third": "Se", "third_percent": 33, "fourth": null, "fourth_percent": 0}, "nominal_atomic_percent": {"Ge": 28.0, "Sb": 39.0, "Se": 33.0}, "method": "A learned potential (a NEP) cooled 6 melts of about 100 atoms (starting temperature 1200 K) at 0.7 K/ps, under 0.3 GPa, and another, PET-MAD, annealed them. r²SCAN+rVV10 then relaxed each glass's atoms and volume at 0 K. The melts were cooled under a load, which was chosen to bring six trial glasses near their measured densities. So fast a quench leaves more disorder than a real glass has, and the composition may really crystallise or unmix. The cells were relaxed in r²SCAN+rVV10 at one k-point, without spin, first by VASP and then more tightly by our DFT code, which moved a cell's atoms by up to 0.47 Å. The density, the neighbours, the spectrum and HSE06's levels are our DFT code's, of the cells as it left them. The moduli, the formation energy and any dielectric constant are VASP's, of the cells as VASP had left them. A cell counts as relaxed if no force is over 0.15 eV/Å. A learned potential proposes how the ions follow a strain or a field, and directions in which it slides are pinned. That can leave one cell's modulus a fifth too high. The moduli are Voigt's averages, an upper bound. Neighbours are counted within 0.4 Å of the sum of their covalent radii but not across four-membered rings, and their means are over the atoms. The mean bond length averages each kind of bond's median. The formation energy is from the elements' crystals and molecules, whose runs had their own cutoff and k-meshes, with no correction. The electrons' responses are plain r²SCAN's. The spectrum is our DFT code's, of independent electrons on a 2×2×2 mesh, with the empty bands raised by HSE06's shift. Tauc's line is fitted where α is 100,000 to 400,000 per cm. The index is at 1550 nm, from that spectrum alone. The index leaves out the defects' absorption, below the Tauc gap or under 0.25 eV in r²SCAN. A nearly gapless cell's index can be a fifth from the others'. In plain r²SCAN the mean gap of the cells is 0.40 eV at Γ, but 0.16 eV on the spectrum's mesh, so a gap at Γ can overstate a cell's band gap.", "check_against_measurements": {"summary": "Against measurements on chalcogenide films and glasses, this method's mean error, and its root-mean-square error in a change, were: density 3% low and 4% (32 cases, and 1 with no value); Young's modulus 14% low and 20% (32 cases); index 7% high and 11% (18 cases); dielectric constant κ 4% high and 24% (8 cases, and 2 with no value); Tauc gap 22% low and 29% (27 cases). Over amorphous materials of all sorts, they were 1% high and 2% for 50 bond lengths, and 1% high and 13% for 53 coordination numbers. Between like materials the Tauc gap did no better than predicting no change. There were too few cases to judge dielectric constant κ. No formation energy or thermal conductivity was compared. The check didn't have our DFT code's relaxation, spectra and levels, so the errors with those are untested.", "properties": {"density": {"bar": "met", "least_change_taken_as_resolved": "10%"}, "Young's modulus": {"bar": "missed, with an error in a change of 20%, against a bar of 13% and 44% for predicting no change", "least_change_taken_as_resolved": "22%"}, "refractive index": {"bar": "missed, with an error in a change of 11%, against a bar of 3.5% and 22% for predicting no change", "least_change_taken_as_resolved": "13%"}, "mean bond length": {"bar": "missed, with an error in a change of 2.7% among films, against a bar of 2% and 22% for predicting no change", "least_change_taken_as_resolved": "4%"}, "mean coordination number": {"bar": "missed, with an error in a change of 13% (15% among films), against a bar of 10% and 69% for predicting no change", "least_change_taken_as_resolved": "17%"}}, "failed": {"Tauc gap, between like materials": "an error in a change of 29%, against a bar of 9% and 24% for predicting no change"}}, "density_g_per_cm3": {"mean": 5.431, "standard_error": 0.023, "cells": 6}, "youngs_modulus_gpa": null, "refractive_index": null, "tauc_gap_ev": {"mean": 0.435, "standard_error": 0.053, "cells": 6}, "mean_coordination": {"mean": 3.07, "standard_error": 0.018, "cells": 6}, "mean_bond_length_angstrom": {"mean": 2.639, "standard_error": 0.004, "cells": 6}, "formation_energy_ev_per_atom": {"mean": -0.018, "standard_error": 0.001, "cells": 6}, "reuss_lower_bound_on_youngs_modulus_gpa": null, "neighbours": {"Ge": {"Ge": {"number": 0.774, "median_distance_angstrom": 2.491}, "Sb": {"number": 1.363, "median_distance_angstrom": 2.706}, "Se": {"number": 1.685, "median_distance_angstrom": 2.425}}, "Sb": {"Ge": {"number": 0.979, "median_distance_angstrom": 2.706}, "Sb": {"number": 1.607, "median_distance_angstrom": 2.91}, "Se": {"number": 0.667, "median_distance_angstrom": 2.663}}, "Se": {"Ge": {"number": 1.429, "median_distance_angstrom": 2.425}, "Sb": {"number": 0.788, "median_distance_angstrom": 2.663}}}, "spectrum": {"note": "Near and below the gap it includes the defect states that so fast a quench leaves. There one cell's transition can dominate, and so coarse a mesh can exaggerate it. Points that those lowest transitions dominate are left out.", "photon_energy_ev": [0.9, 1.4, 1.9, 2.4, 2.9, 3.4], "epsilon_2": [8.328, 12.56, 14.911, 16.368, 16.69, 15.733]}, "each_cells_hse06_gap_between_levels_at_gamma_ev": [0.468, 0.79, 0.586, 0.791, 0.428, 0.453], "hse06_shift_of_the_spectrum_ev": 0.242, "each_cells_refractive_index": [null, 4.836, 4.611, null, 4.94, 4.541], "notes_on_the_results": {"why_null": "Values of refractive_index and each_cells_refractive_index that aren't known to be sound are left out. Values of youngs_modulus_gpa and reuss_lower_bound_on_youngs_modulus_gpa that aren't known to be sound are left out.", "remarks": ["Cell 1 gave no response to a field. As VASP had left it, its gap in r²SCAN is under 0.25 eV on the spectrum's finer mesh, which is too narrow for a finite field, and its response is left out.", "Cell 2 gave no response to a field. As VASP had left it, its ε∞ was very uneven or far too large, as a level in the gap can make it, and is left out.", "Cell 3 gave no response to a field. As VASP had left it, its gap in r²SCAN is under 0.25 eV, which is too narrow for a finite field.", "Cell 4 gave no response to a field. As VASP had left it, its gap in r²SCAN is under 0.25 eV on the spectrum's finer mesh, which is too narrow for a finite field, and its response is left out.", "HSE06's highest filled and lowest empty levels at Γ may be a defect's.", "HSE06's shift is how much further apart it puts the six levels on each side of the gap, on average, than r²SCAN does.", "Tauc's line is fitted to the cells' mean r²SCAN spectrum of independent electrons, raised by HSE06's shift, where α is 100,000 to 400,000 cm⁻¹.", "The cells that have a spectrum have a mean density of 5.431 g/cm³."]}, "run_times": ["melt and quench on a learned NEP in LAMMPS, and an anneal on PET-MAD-S 1.6, 6 runs (97 to 103 atoms): 1,210 to 2,367 s each on 4 vCPUs (AMD EPYC).", "r²SCAN+rVV10 relaxation in our DFT code, 6 runs (97 to 103 atoms): 95 to 261 s each on 8 vCPUs (AMD EPYC, Intel Xeon).", "r²SCAN optical spectrum and HSE06 levels in our DFT code, 6 runs (97 to 103 atoms): 105 to 283 s each on 16 vCPUs (AMD EPYC, Intel Xeon)."]}